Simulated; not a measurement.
{"formula": "TlAuBr3", "space_group": "Cmc2_1", "property": "electric field gradients and quadrupole couplings", "method": {"name": "r²SCAN+rVV10", "program": "dft", "known_error": "These runs use's own PAW data, which differ from the ground state's."}, "notes": ["The gradients are for atoms at rest. Vzz is the tensor's principal value of largest size. A coupling is the size of eQVzz/h, for the isotope's tabulated quadrupole moment Q (Stone, IAEA, INDC(NDS)-0833, 2021). A site's number counts its element's sites in the structure's order.", "Spin–orbit coupling is left out, which can move the gradients at and beside Tl and Au. In our tests it moved some heavy elements' by next to nothing, and Bi's in Bi₂Se₃ by over half.", "We haven't compared a gradient at Tl with measurement, so the known error doesn't cover it."], "caution": "Some of these results are doubtful; see the notes after them.", "structure": {"cell": {"a": 5.257, "b": 16.751, "c": 7.148}, "sites": [["Tl", "4a", 0, 0.1136, 0], ["Au", "4a", 0, 0.376, -0.014], ["Br", "4a", 0, 0.1099, 0.4741], ["Br", "4a", 0, 0.2841, 0.7198], ["Br", "4a", 0, 0.4607, 0.2653]], "relaxed_in": "r²SCAN+rVV10", "starting_structure": "a calculated one from the Alexandria database"}, "values": {"sites": {"Tl": {"Vzz_1e21_V_per_m2": 5.37, "asymmetry": 0.23}, "Au": {"Vzz_1e21_V_per_m2": -21.4, "asymmetry": 0.01, "Vzz_axis": "towards a neighbouring Br", "isotope": "197Au", "quadrupole_coupling_size_MHz": 283, "highest_NQR_line_MHz": 141}, "Br1": {"Vzz_1e21_V_per_m2": 57.7, "asymmetry": 0.11, "isotope": "79Br", "quadrupole_coupling_size_MHz": 430, "highest_NQR_line_MHz": 216}, "Br2": {"Vzz_1e21_V_per_m2": 40.7, "asymmetry": 0.2, "isotope": "79Br", "quadrupole_coupling_size_MHz": 304, "highest_NQR_line_MHz": 153}, "Br3": {"Vzz_1e21_V_per_m2": 41.8, "asymmetry": 0.07, "isotope": "79Br", "quadrupole_coupling_size_MHz": 312, "highest_NQR_line_MHz": 156}}}, "ground_state": {"method": "r²SCAN+rVV10", "program": "dft", "energy_above_hull_meV_per_atom": 28, "magnetic_order": "none"}, "notes_on_the_results": {"notes": ["Among the atoms of Au, Vzz lies along 2 different directions.", "By Löwdin's projections in the DFT code, Au's d orbitals hold 9.53 electrons, and dxy + dx²−y² − (dxz + dyz)/2 − dz² is +0.21, with z along the axis of Vzz. These counts move charge from anions to cations, so they compare only between sites with like neighbours, and to about 0.03 electron. A positive imbalance makes Vzz more positive, but uneven p orbitals, which aren't counted, often outweigh it.", "The gradient at Au is less sure than the known error says. Those of linear gold(I) were 11 to 38% too small, and those of square-planar gold(III) up to 1.9 mm/s off, most of all where the measured one is near zero.", "At Tl, Br1, Br2 and Br3, a coarser mesh of k-points may change the gradient by up to a quarter, or by 0.04 × 10²¹ V/m² where it is small.", "The remaining notes are on the crystal's structure and ground state.", "The crystal's strongest bonds, judged by their lengths, formed layers before its relaxation, and now form a three-dimensional network.", "The crystal lies 28 meV per atom above another structure of this formula, one built by analogy with a form of KAuI₃, in space group P2_1/c.", "In our runs, under 1% of the halogen-rich crystals that began from a measured structure were metals without moments. So the real crystal may distort, split its valences or take moments, and have a gap, though HSE06 seldom opened one in such a metal's own structure."]}, "run_times": {"this_property": ["r²SCAN+rVV10 single point with electric field gradients (10 atoms, 1,344 k-points): 3.0 min on 4 vCPUs (Intel Xeon).", "r²SCAN+rVV10 single point with electric field gradients on a coarser k-mesh as a check (10 atoms, 576 k-points): 75 s on 4 vCPUs (Intel Xeon).", "r²SCAN+rVV10 single point (10 atoms, 320 k-points): 31 s on 16 vCPUs (Intel Xeon).", "Together these used 25 vCPU-minutes."]}}